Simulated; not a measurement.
{"formula": "CsTlSiTe2S", "space_group": "C2/m", "property": "orbital make-up of the electronic states", "method": {"name": "r²SCAN+rVV10, with Löwdin's projections of the states", "program": "our DFT code", "known_error": "In our tests on 61 crystals, our DFT code and VASP agreed within 0.05 eV on a centre and 1 point on a share nine times in ten, but another choice of orbitals often changes a share by 10 to 60% of itself, and typically moves a centre by 0.1 eV, or by 0.3 for an early metal's d and 0.7 for a metal's p."}, "notes": ["Our DFT code projects the states on free atoms' orbitals, made orthogonal by Löwdin's method, and our own script averages over energy, so counts and shares are approximate.", "A shell's centre is the mean energy of the middle 80% of its filled states, over all its element's atoms, and its marks are the means around their 10% and 90% points. Its count includes its share of the bonds, so a formally empty shell has one too.", "Energies are from the valence-band top, and states are counted down to −17 eV. A shell may have gaps between its marks, so its centre is a mean and needn't be a level. Weight in a distant band can pull a mark far out, and the centre too.", "The shares of the highest filled and the lowest empty state are means over any states that are degenerate with them. Those within 0.3 eV can differ, since a flatter band nearby can outweigh that state.", "The rest of the states lies in shells that aren't named, such as most elements' outer s, or in no orbital, as between the atoms. Most metals' empty p shells aren't projected on, so their neighbours' counts and shares take in part of that weight.", "The empty d shell of Cs isn't projected on, so the other atoms' shares take in part of that weight.", "These states are calculated without spin–orbit coupling, which would split Cs 5p, Te 5p and Tl 6p.", "The remaining notes are on the crystal's structure and ground state.", "The gap in r²SCAN+rVV10 is typically 20 to 30% too narrow, by our tests.", "With spin–orbit coupling a gap in r²SCAN+rVV10 is usually too narrow, so it needn't be nearer the real one than the gap without."], "structure": {"cell": {"a": 14.561, "b": 7.222, "c": 10.76, "beta": 130.42}, "sites": [["Cs", "4i", 0.2437, 0, 0.8602], ["Tl", "4i", 0.3962, 0, 0.6305], ["Si", "4i", 0.1075, 0, 0.176], ["Te", "4i", 0.1004, 0, 0.3984], ["Te", "4i", 0.3163, 0, 0.2781], ["S", "4g", 0, 0.2234, 0]], "relaxed_in": "r²SCAN+rVV10", "starting_structure": "a calculated one from the Open Quantum Materials Database"}, "values": {"filled_shells": {"Cs 5p": {"electrons_per_atom": 6.0, "centre_eV": -8.25, "lower_mark_eV": -8.4, "upper_mark_eV": -8.0}, "Tl 6s": {"electrons_per_atom": 1.9, "centre_eV": -4.38, "lower_mark_eV": -5.7, "upper_mark_eV": -0.6}, "Tl 6p": {"electrons_per_atom": 1.1, "centre_eV": null, "lower_mark_eV": null, "upper_mark_eV": -0.5}, "Si 3p": {"electrons_per_atom": 2.3, "centre_eV": null, "lower_mark_eV": null, "upper_mark_eV": -2.2}, "Te 5s": {"electrons_per_atom": 1.8, "centre_eV": -10.08, "lower_mark_eV": -11.3, "upper_mark_eV": -5.7}, "Te 5p": {"electrons_per_atom": 4.5, "centre_eV": -1.35, "lower_mark_eV": -4.5, "upper_mark_eV": -0.3}, "S 3p": {"electrons_per_atom": 4.7, "centre_eV": -3.39, "lower_mark_eV": -6.8, "upper_mark_eV": -1.1}}, "shares_within_0.3_eV_of_the_valence_band_top_percent": {"Te 5p": 78, "Tl 6s": 9, "S 3p": 5, "Tl 6p": 4, "Si 3p": 1, "the rest": 3}, "shares_within_0.3_eV_of_the_conduction_band_bottom_percent": {"Tl 6p": 25, "Te 5p": 22, "S 3p": 9, "Si 3p": 6, "Te 5s": 3, "Tl 6s": 1, "the rest": 34}, "shares_of_the_highest_filled_state_percent": {"Te 5p": 74, "Tl 6s": 17, "Tl 6p": 3, "S 3p": 3, "Si 3p": 1, "the rest": 2}, "shares_of_the_lowest_empty_state_percent": {"Tl 6p": 28, "Te 5p": 23, "Si 3p": 12, "Te 5s": 4, "S 3p": 1, "the rest": 32}}, "ground_state": {"method": "r²SCAN+rVV10", "program": "our DFT code", "energy_above_hull_meV_per_atom": 7, "magnetic_order": "none"}, "notes_on_the_results": {"notes": ["Part of Tl 6p lies far down, among the s bands, which pull its lower mark down to −10.6 eV, and can pull its centre too, which comes out at −2.63 eV, so neither is given as a value.", "Part of Si 3p lies far down, among the s bands, which pull its lower mark down to −12.7 eV, and can pull its centre too, which comes out at −5.63 eV, so neither is given as a value.", "The highest energy at which Cs 5p holds most of the states is −8.09 eV, and the next band begins 0.70 eV above that."]}, "run_times": {"this_property": ["Our DFT code, r²SCAN+rVV10 single point with density of states (12 atoms, 4×4×4 k-mesh, 9×9×9 k-mesh for the density of states): 63 s on 16 vCPUs (Intel Xeon)."]}}